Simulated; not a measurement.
{"formula": "Ba3Ta2MoO9", "space_group": "P-3m1", "property": "Bader charges", "method": {"name": "r²SCAN+U (U = 2.7 eV on Mo), with Bader's analysis of the density", "program": "our DFT code", "known_error": "In our tests on over 100 crystals, our DFT code's and VASP's mean charges of an element differed by 0.01 e in the median, and by about 0.3 e at most, in perchlorates, where our DFT code's match a calculation with all the electrons."}, "notes": ["A Bader charge is not an oxidation state: in a salt it's usually smaller, and in an alloy it also counts how the atoms share the space.", "Our own script averages the atoms' charges, and gives any maximum of the density on a bond between two like atoms of a non-metal or metalloid to those atoms.", "Electrons between the atoms, as in an electride, count as an atom's unless the density has a maximum there.", "The values leave out spin–orbit coupling.", "The remaining notes are on the crystal's structure and ground state.", "r²SCAN+U can choose the wrong magnetic order, or give one to a crystal that really has none."], "caution": "The crystal's structure or ground state is in some doubt; see the notes after the results.", "structure": {"cell": {"a": 5.806, "c": 7.126}, "sites": [["Ba", "1a", 0, 0, 0], ["Ba", "2d", "1/3", "2/3", 0.3382], ["Ta", "2d", "1/3", "2/3", 0.8316], ["Mo", "1b", 0, 0, 0.5], ["O", "3e", 0.5, 0, 0], ["O", "6i", 0.1713, 0.8287, 0.6749]], "relaxed_in": "r²SCAN+U (U = 2.7 eV on Mo)", "starting_structure": "a calculated one from the Alexandria database"}, "values": {"mean_charges_e": {"Ba": 1.57, "Ta": 2.8, "Mo": 1.91, "O": -1.36}, "mean_basin_volumes_Å3": {"Ba": 21.4, "Ta": 9.4, "Mo": 12.0, "O": 12.6}}, "ground_state": {"method": "r²SCAN+U", "program": "our DFT code", "energy_above_hull_meV_per_atom": 54, "magnetic_order": "ferromagnetic"}, "notes_on_the_results": {"notes": ["The remaining notes are on the crystal's structure and ground state.", "The lowest calculated mixture of competing phases rests on the fitted energy of Mo, with which that metal's compounds are usually off by 0.1 eV for each of its atoms, and seldom by over 0.3. Alloys and other metal-rich compounds of Mo are left out in r²SCAN+U, and one of them might lower the mixture.", "The Mo ions lie on a symmetry axis and, by a rough count from the net moment, may have their d level partly filled, and no run started from a Jahn–Teller distortion that alternates from ion to ion. So r²SCAN+U could have missed a gap that needs such a distortion, or an order of the orbitals or charges.", "The ground state's Fermi level lies about 0.8 eV above a gap of about 1.3 eV, with 1 electron between them for every 15 atoms.", "The crystal comes out as a metal with its U, which suits insulators: a U favours moments, and an order of charges or orbitals that would open a gap can be missed."]}, "run_times": {"this_property": ["Our DFT code, r²SCAN+U single point with Bader charges (15 atoms, 525 k-points, spin-polarised): 28 s on 16 vCPUs (AMD EPYC)."]}}